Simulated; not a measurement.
{"formula": "Ca4Ag2N", "space_group": "I4_1/amd", "property": "plasma frequency and Fermi velocity", "method": {"name": "r²SCAN", "program": "The DFT code and BoltzTraP2 26.3.1", "known_error": "In our tests on 28 metals, its plasma frequencies missed the measured ones by 13% in the median and were mostly too high, most of all in the magnets Fe and FeSn, at 1.7 and 2.6 times the measured."}, "notes": ["BoltzTraP2 interpolated the bands from 456 irreducible k-points. The sums over the Fermi surface are at 300 K, without spin–orbit coupling. The plasma frequency is Drude's, unscreened. All electrons are taken to have one mean free path λ, which isn't calculated. Correlations that make electrons heavier are left out."], "structure": {"origin_choice": 2, "cell": {"a": 4.791, "c": 28.995}, "sites": [["Ca", "8e", 0, 0.25, 0.125], ["Ca", "8e", 0, 0.25, 0.7935], ["Ag", "8e", 0, 0.25, 0.2844], ["N", "4a", 0, 0.75, 0.125]], "relaxed_in": "r²SCAN", "starting_structure": "a calculated one, made by putting other elements into a structure from the Materials Project or the Crystallography Open Database and relaxing it with the learned potential PET-OMat"}, "values": {"plasma_frequency_eV": 3.17, "rms_fermi_velocity_1e5_m_per_s": 3.92, "resistivity_times_mean_free_path_1e-16_ohm_m2": 22.8, "lowest_plasma_frequency_eV": 2.44, "highest_plasma_frequency_eV": 3.47, "resistivity_times_mean_free_path_along_best_axis_1e-16_ohm_m2": 18.9, "resistivity_times_mean_free_path_along_worst_axis_1e-16_ohm_m2": 39.3}, "ground_state": {"method": "r²SCAN", "program": "dft", "energy_above_hull_meV_per_atom": 47, "magnetic_order": "none"}, "notes_on_the_results": {"notes": ["The plasma frequency is 3.47 eV in the ab plane and 2.44 along c, with a root mean square of 3.17. On their own k-mesh, these sums have 0.59 states per eV and atom at the Fermi level.", "The resistivity times λ is 18.9 × 10⁻¹⁶ Ω m² in the ab plane and 39.3 along c, with a harmonic mean of 22.8."]}, "run_times": {"this_property": ["r²SCAN single point with band energies, 7 runs (14 atoms, 128 k-points): from 9 s (bands at 35 k-points) to 38 s (bands at 456 k-points) on 16 vCPUs (AMD EPYC), summing to 3.2 min.", "BoltzTraP2, band interpolation and Boltzmann transport, 4 runs (14 atoms, 8 bands): from 6 s (35 irreducible k-points) to 6 s (456 irreducible k-points) on 4 vCPUs (AMD EPYC), summing to 24 s.", "Together these used 53 vCPU-minutes."]}}